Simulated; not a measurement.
{"formula": "LiGdF4", "space_group": "I4_1/a", "property": "the electronic and static permittivities, Born charges and optical vibrations at Γ", "method": {"name": "the dielectric response, starting from the crystal as relaxed in revPBE", "program": "our DFT code", "run_in": "revPBE", "as_run": ["Our DFT code calculated the response to a field and the vibrations at Γ by perturbation theory in revPBE, for the relaxed crystal, in its magnetic order."], "by_quantity": ["birefringence: revPBE, of the electrons alone, at long wavelengths; in size", "refractive index: revPBE, of the electrons alone, at long wavelengths"], "in_general": "Perturbation theory gives the electronic permittivity and, except in most magnets, the Born charges. Where it can't take the ground state's functional, another stands in. Harmonic vibrations give the ions' part. Against measurements, r²SCAN's electronic permittivity was typically 5% off (HSE06's 2%), at worst 31% high or 66% low, and the top frequency 3%. Across 120 crystals, r²SCAN's static permittivity was typically 4% off below 20, and 21% above. Our DFT code gives the electrons' response and force constants. A repeat uses VASP. Our own scripts take slopes where runs give only forces or Berry phases, impose symmetry and sum rules, find the modes, and apply Gonze and Lee's formulas."}, "notes": ["Our DFT code calculated the response to a field and the vibrations at Γ by perturbation theory in revPBE, for the relaxed crystal, in its magnetic order."], "structure": {"origin_choice": 2, "cell": {"a": 5.356, "c": 11.17}, "sites": [["Li", "4a", 0, 0.25, 0.125], ["Gd", "4b", 0, 0.25, 0.625], ["F", "16f", 0.1648, 0.0318, 0.7949]], "relaxed_in": "revPBE", "starting_structure": "a calculated one, made by putting other elements into a structure from the Materials Project or the Crystallography Open Database and relaxing it with the learned potential PET-OMat"}, "values": {"electronic_permittivity": 2.37, "static_permittivity": 9.7, "refractive_index": 1.54, "birefringence": 0.044, "lowest_optical_vibration_at_Γ_in_cm⁻¹": 119, "highest_vibration_at_Γ_without_the_longitudinal_shift_in_cm⁻¹": 409, "highest_vibration_at_Γ_with_the_longitudinal_shift_in_cm⁻¹": 508}, "notes_on_the_results": {"notes": ["Electronic permittivity ε∞, with the ions held: 2.33 in the plane of a and b and 2.46 along c, with a mean of 2.37. Well below the gap and above the vibrations, the mean gives a refractive index of 1.540, and the birefringence is 0.044, with the higher index for a field along c.", "Born charges in e, as means over directions: Li +1.13, Gd +3.68, F −1.20 (principal values −1.70, −1.19 and −0.72).", "Static permittivity, with the ions free and the cell held: 9.32 in the plane of a and b and 10.4 along c, with a mean of 9.67. Of the 7.30 that the ions add to the mean, 2.10 comes from the vibration at 132 cm⁻¹ (kinetic energy 89% F and 10% Gd), 1.89 from that at 177 cm⁻¹ (72% F and 28% Gd) and 1.27 from that at 233 cm⁻¹ (82% F and 14% Gd). The polar vibrations' mean frequency, weighted by what each adds and taken over inverse squares, is 180 cm⁻¹.", "Optical vibrations at Γ, without the longitudinal shift, run from 119 to 409 cm⁻¹, and number 33. The lowest one's kinetic energy is 82% Gd and 16% F, and the highest one's 100% F. With the field that a long polar wave brings, the highest frequency in any direction is 508 cm⁻¹, and that vibration's kinetic energy is 56% Li and 39% F."]}, "run_times": {"this_calculation": ["Our DFT code, revPBE DFPT Γ-point phonons, permittivity and Born charges with their ground state (12 atoms, 75 k-points, spin-polarised): 3.2 min on 16 vCPUs (AMD EPYC)."]}}